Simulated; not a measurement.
{"formula": "Sc4NiIr3", "space_group": "I4/mmm", "property": "magnetic ground state among collinear orders", "method": {"name": "r²SCAN", "program": "dft", "known_error": "On metals of V to Ni other than oxides and halides in our tests, it told rightly whether a magnet has a net moment or is an antiferromagnet in 82 of 96, made strong magnets' net moments 14% too large on average, and gave moments to 13 of 22 that have no magnetic order. Its competing phases and elements may have used any of our builds. Put on one zero, their energies agreed within 0.13 meV per atom in nine of ten, but about one magnetic run in fifty ended in another state."}, "notes": ["The moments are spins alone, and a site's is that within a sphere whose radius is about 0.4 of its atom's shortest bond.", "The values with spin–orbit coupling rest on a further run, with no atom moved and the spins started along c. All the others leave it out.", "Plain r²SCAN's moments in the antiferromagnetic metals that we tested were about right where the measured ones are large, but 1 to 2 μB too high where those are about 2 μB or less. Plain r²SCAN also gives moments, small or large, to many metals that have no magnetic order."], "caution": "Some of these results are doubtful; see the notes after them.", "values": {"magnetic_order": "antiferromagnetic", "kind_of_order_is_decided_in_this_method": false, "net_moment_μB_per_formula_unit": 0.0, "site_moments_μB": {"Ni": [0.24, -0.24]}, "with_spin_orbit": {"sizes_of_spin_moments_μB": {"Ni": 0.26}}, "without_it_on_the_same_k_points": {"sizes_of_spin_moments_μB": {"Ni": 0.19}}, "list_of_orders": [{"order": "the ground state's order (spins opposed in half of the Ni–Ni pairs at 4.48 Å)", "energy_meV_per_magnetic_atom": -2.1}, {"order": "no moments", "energy_meV_per_magnetic_atom": 0}]}, "structure": {"cell": {"a": 4.492, "c": 12.987}, "sites": [["Sc", "8g", 0, 0.5, 0.1239], ["Ni", "2a", 0, 0, 0], ["Ir", "2b", 0, 0, 0.5], ["Ir", "4e", 0, 0, 0.2493]], "relaxed_in": "r²SCAN", "starting_structure": "a calculated one from the Alexandria database"}, "ground_state": {"method": "r²SCAN", "program": "dft", "energy_above_hull_meV_per_atom": 3}, "notes_on_the_results": {"notes": ["By their coarse meshes of k-points, the list's energies can be several meV off.", "The magnetic order is undecided, since the lowest states are too close to rank with confidence. The values are for one of them. Spins are opposed in half of the Ni–Ni pairs at 4.49 Å and in all at 6.35 Å. The spins form alternating (101) layers, 4.2 Å apart. Only some starts reach its moments, and DFT often gives such a metal moments that the real one lacks, so this one's may not be real.", "This is the lowest state found from six collinear starts. The list's distances and energies, per Ni, are from rougher runs with fewer k-points, on the structure relaxed from parallel spins. With the two compared states relaxed and with the full k-points, this state lies 1.9 meV per Ni below the state without moments."]}}